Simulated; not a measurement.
{"formula": "BaTm2CuO5", "space_group": "Pnma", "property": "refractive index and optical absorption", "method": {"name": "r²SCAN by independent particles, moved to HSE06's gap, without excitons, local fields, phonons or spin–orbit coupling", "program": "our DFT code", "known_error": "We have no test on magnets or with 4f electrons held in the core, and in our tests on 54 other crystals with direct gaps over 1.2 eV, it missed the refractive index measured below the gap by 3% on average."}, "notes": ["The onsets share the error of HSE06's gap. In our tests on nine magnetic oxides of copper, HSE06's gap was always wider than the measured one, by 1.4 eV on average.", "The remaining notes are on the crystal's structure and ground state.", "Tm is calculated as trivalent, with its 4f electrons held in the core, so their moment and levels are left out. Its PAW file is pslibrary's, regenerated with an added f projector that was set by agreement with VASP.", "Tm's empty 4f level may really lie below the conduction band, and narrow the gap.", "r²SCAN can choose the wrong magnetic order, or give one to a crystal that really has none."], "caution": "Some of these results are doubtful; see the notes after them.", "structure": {"cell": {"a": 12.007, "b": 5.594, "c": 7.043}, "sites": [["Ba", "4c", 0.0955, 0.25, 0.0704], ["Tm", "4c", 0.2122, 0.25, 0.6162], ["Tm", "4c", 0.4259, 0.25, 0.898], ["Cu", "4c", 0.3393, 0.25, 0.2844], ["O", "4c", 0.3984, 0.25, 0.5855], ["O", "8d", 0.0677, 0.5046, 0.6624], ["O", "8d", 0.2276, 0.0029, 0.3585]], "relaxed_in": "r²SCAN", "starting_structure": "a calculated one from the Materials Project"}, "values": {"refractive_index_at_long_wavelengths": 2.0, "electronic_permittivity": 3.99, "refractive_index_at_589_nm": 2.04, "refractive_index_at_589_nm_by_polarisation": {"along a": 2.08, "along b": 2.07, "along c": 1.97}, "birefringence_at_long_wavelengths": 0.08, "birefringence_at_589_nm": 0.103, "abbe_number": 27, "onset_of_direct_absorption_at_1_per_μm_eV": 3.78, "onset_above_band_gap_eV": 0.02, "onset_of_direct_absorption_at_10_per_μm_eV": 3.82, "direct_absorption_at_589_nm_per_μm": 0, "efficiency_of_an_ideal_solar_cell_0.5_μm_thick_by_direct_absorption_percent": 0.3}, "ground_state": {"method": "r²SCAN", "program": "our DFT code", "energy_above_hull_meV_per_atom": 0, "magnetic_order_without_4f_moments": "antiferromagnetic"}, "notes_on_the_results": {"notes": ["Every transition is moved up by 2.17 eV, which makes the least direct gap 3.76 eV, as in HSE06. That is also its band gap.", "The transition across r²SCAN's least direct gap is forbidden or nearly so: its Kane energy 2|p|²/m is under 0.01 eV. No transition at that point up to 3.0 eV higher has a mean Kane energy of 1 eV. But absorption is strong just above that gap, so the transition across the least direct gap doesn't describe the edge.", "Some polarisation reaches 1 per μm at 3.77 eV, and at 3.85 eV all of them do, a spread of 0.09 eV. By axis, it is first reached at 3.78 eV along a, 3.77 eV along b and 3.85 eV along c.", "Up to 11 eV, the mean ε₂, smoothed by 0.1 eV, has peaks of 2.8 at 3.9 eV and 1.1 at 5.2 eV.", "The shift exceeds the gap that it corrects, so the strength of the absorption near the edge is uncertain. Where that absorption is strong, the index is uncertain too, even at long wavelengths. In a magnet one shift for all transitions is crude, and those within an ion's own shell, which colour many such crystals, are missing. The 4f electrons of Tm are held in the core, so every transition from or to them is missing, and the real crystal can absorb light below these onsets.", "The order of its spins splits polarisations that the given structure makes alike, so the spread of the onsets is unsure, and the birefringence may owe something to that order.", "The remaining notes are on the crystal's structure and ground state.", "Without a U, the gap in r²SCAN of a compound with moments on an open d shell can be several times too narrow."]}, "run_times": {"this_property": ["Our DFT code, HSE06 single point with band energies (72 atoms, 4 k-points, bands at 6 k-points, spin-polarised): 24 min on 32 vCPUs (AMD EPYC).", "Our DFT code, r²SCAN single point with independent-particle optics (72 atoms, 48 k-points, 24-point k-mesh for the optics, 650 bands, k·p interpolation between the k-points, spin-polarised): 7.1 min on 16 vCPUs (AMD EPYC).", "Our DFT code, r²SCAN single point with independent-particle optics (72 atoms, 48 k-points, 1 k-point for the optics, 220 empty bands, spin-polarised): 3.5 min on 16 vCPUs (AMD EPYC).", "Together these used 16 vCPU-hours."]}}